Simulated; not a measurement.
{"formula": "Cu4TeSe3", "space_group": "Pmn2_1", "property": "band gap", "method": {"name": "HSE06, without phonons or spin–orbit coupling", "program": "dft", "known_error": "In our tests HSE06 closed several narrow gaps, of up to 0.3 eV, and an optical one of 0.75 eV. A zero can also be false where the real crystal has a lower symmetry."}, "notes": ["The calculation keeps the crystal's symmetry, so it could miss a gap that needs orbitals or charges to order, or atoms to pair."], "structure": {"cell": {"a": 7.696, "b": 6.584, "c": 6.69}, "sites": [["Cu", "2a", 0, 0.1654, 0], ["Cu", "2a", 0, 0.8101, 0.4765], ["Cu", "4b", 0.2359, 0.6565, 0.9767], ["Te", "2a", 0, 0.1644, 0.6237], ["Se", "2a", 0, 0.8294, 0.1259], ["Se", "4b", 0.2497, 0.3313, 0.1252]], "relaxed_in": "r²SCAN", "starting_structure": "a calculated one from the Alexandria database"}, "values": {"band_gap_eV": 0.0, "band_gap_with_spin_orbit_eV": null}, "ground_state": {"method": "r²SCAN", "program": "dft", "energy_above_hull_meV_per_atom": 34, "band_gap_eV": 0.0, "band_gap_with_spin_orbit_eV": 0.0, "magnetic_order": "none"}, "notes_on_the_results": {"notes": ["HSE06 with spin–orbit coupling wasn't run, since so plain a metal would have no gap with it either."]}, "run_times": {"this_property": ["HSE06 single point with band energies (16 atoms, 54 k-points, bands at 11 k-points): 3.0 min on 16 vCPUs (Intel Xeon).", "HSE06 single point (16 atoms, 54 k-points): 90 s on 16 vCPUs (Intel Xeon).", "Together these used 71 vCPU-minutes."]}}